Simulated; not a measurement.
{"film": "amorphous In–Ga oxide (In:Ga = 1:5)", "defect": "one added H", "method": "Plane-wave PAW DFT in VASP 6.6.1, with the potentials In_d, Ga_d_GW, Zn, O and H, at 450 eV, in a periodic amorphous cell of about 72 metal atoms, made self-consistent at the one k-point (¼, ¼, ¼). Each run begins with a rough one in PBEsol, which in a charged cell gives a BRMIX warning, as it starts from neutral atoms. Every run is a single point at a structure that r²SCAN relaxed in our DFT code, in a cell that a learned potential had quenched. A defect's structure is a minimum from a search about one site. It needn't be the lowest there, nor its charge the stable one. The cell has one defect for about 100 O, and a uniform background cancels any charge. Its O are matched to the perfect film's by the least movement, which also names any vacant site, and a distance from the defect is from the nearest of that site and its H. r²SCAN and LAK are meta-GGAs, and HSE06 is a screened hybrid. A quadrupole coupling, as NMR sees it, is C_Q = eQV_zz/h, where V_zz is the largest principal value in size of the electric field gradient at the nucleus, with the atoms at rest and no spin. η is that tensor's asymmetry, from 0 to 1, and near 1 the sign of C_Q means little. Q is 2.85783 for ²H, −25.58 for ¹⁷O, 772 for ¹¹⁵In, 107 for ⁷¹Ga and 122 for ⁶⁷Zn, in mb (Pyykkö, Mol. Phys. 116, 1328, 2018), the last good to 8%. The cores are frozen, so their polarisation is left out. The atoms described are any H, any hydroxyl's O, the nearest metal to any H on metal and, where electrons are trapped, the nearby metal or pair of metals whose spheres gain most s electrons in r²SCAN. Beside an H, those must also match the metals that hold the electrons in our DFT code. If that leaves no O or no metal, the most changed one is added, which is that within 4 Å whose 1s level the defect moves most, up or down. In, Ga and Zn count as bonded to O within 2.65, 2.35 and 2.5 Å, and to H within 2.45, 2.2 and 2.25, and H to O within 1.3.", "film's_making": "The film is modelled by 8 cubic, periodic and stoichiometric cells of 180 atoms, with no surface and no hydrogen of their own. A learned potential cooled each from a melt, at 10 K/ps from 1,900 to 700 K, at no pressure. r²SCAN relaxed the cells to zero pressure, though a cube keeps a shear stress of about 1 GPa, and aged them: it put a vacancy (neutral, and +2) or a proton at each O, or a hydride beside each metal atom, relaxed, undid that and relaxed again, and kept any form that was over 0.04 eV lower with no O–O or metal–metal bond. A wider search can still find lower ones. A sputtered or ALD film isn't made so, and its structure may differ.", "known_errors": "Against PySCF's r²SCAN with all electrons in 11 small molecules, the gradients at In, Ga and Zn were on average 10 to 12% too small with the usual potentials, and 2 to 4% with semicore ones, which free the next s and p shells. With either they were about 4% too small at O, and 3% too large at H. In four cells of amorphous InGaZnO₄, semicore potentials raised In's by 10%, Ga's by 9% and Zn's by 4%. No value here is corrected for that. In five defects' cells with the usual potentials, a cutoff of 600 eV or four k-points moved an element's in r²SCAN by under 1% on average. No larger cell was tried, and no second code has repeated a film.", "lab_check": "Against seven measured couplings of Zn, Ga and O in crystalline oxides and hydroxides, r²SCAN's median miss was 20%, which misses our bar of 15%, LAK's 20% and HSE06's 18%. r²SCAN's were 20 to 26% too small at three Ga, 43% at the one Zn, and up to 17% too large at three O. With semicore potentials, which we tried afterwards, its median miss was 18%. We found none at In or H, or in a film.", "series": "Quadrupole couplings: added H atoms in amorphous In–Ga oxide (In:Ga = 1:5)", "cell": {"name": "cell 1, site 114", "atoms_with_no_defect": "In12 Ga60 O108", "side_Å": 12.97, "film's_density_g/cm³": 5.5}, "charge": "−1", "hydrogen_is": "a hydroxyl", "atoms_within_4_Å_of_the_defect_or_described_below,_by_their_numbers_in_this_cell,_xyz_in_Å": "H 180: 0.00 0.00 0.00; O 86: -0.33 -0.36 -0.84; O 132: 0.71 0.45 1.64; O 168: 2.36 0.53 -0.97; Ga 36: -1.72 0.59 -1.89; Ga 33: 2.36 0.85 0.80; O 121: -1.35 2.29 0.78; In 10: 1.12 -0.31 -2.60; Ga 22: 1.11 -1.13 2.62; Ga 67: -0.39 1.87 2.41; O 131: -0.32 1.25 -2.90; O 173: -2.77 -0.76 1.37; In 2: -1.00 -2.73 -1.57; Ga 38: -2.96 1.19 1.09; O 147: -2.13 -1.16 -2.39; O 114: -3.15 1.06 -0.79; O 77: 1.24 -2.72 1.67; In 4: 1.57 -3.20 -0.46; O 97: 3.22 -0.52 1.72; O 148: -2.07 1.10 2.92; Ga 35: -2.10 -0.72 3.09; O 156: -0.48 -1.45 3.51; Ga 21: 0.29 2.96 -2.66", "about_this_form": ["Its H is bonded as at charge +1, and metals nearby trap the two further electrons. Except in Ga-rich films with no In, such forms nearly always lie over their site's form at +1 in HSE06, even with the Fermi level at the conduction edge."], "nuclei": [{"nucleus": "²H of atom 180", "is": "a hydroxyl's H", "neighbours_(and_how_many_O_each_metal_has)": "nearest O at 0.976 and 1.84 Å; its O has Ga at 1.98 Å (5 O), In at 2.29 Å (5 O), In at 2.57 Å (4 O)", "C_Q_MHz": {"r²SCAN": 0.257, "LAK": 0.257, "HSE06": 0.258}, "η": {"r²SCAN": 0.04, "LAK": 0.04, "HSE06": 0.04}}, {"nucleus": "¹⁷O of atom 86", "is": "a hydroxyl's O", "neighbours_(and_how_many_O_each_metal_has)": "Ga at 1.98 Å (5 O), In at 2.29 Å (5 O), In at 2.57 Å (4 O); H at 0.976 Å", "from_the_defect_Å": 0.98, "in_the_perfect_film": "In at 2.06 Å (6 O), In at 2.08 Å (5 O), In at 2.09 Å (5 O)", "moved_from_there_Å": 1.78, "in_the_perfect_film_in_r²SCAN": {"C_Q_MHz": 5.73, "η": 0.42}, "C_Q_MHz": {"r²SCAN": -5.71, "LAK": -5.87, "HSE06": -5.82}, "η": {"r²SCAN": 0.66, "LAK": 0.59, "HSE06": 0.66}}, {"nucleus": "¹¹⁵In of atom 2", "is": "a metal with a share of the trapped electrons", "neighbours": "O at 2.10, 2.10, 2.37 and 2.57 Å; nearest metal In at 2.84 Å", "from_the_defect_Å": 3.3, "in_the_perfect_film": "O at 2.06, 2.11, 2.14, 2.14, 2.42 and 2.54 Å; nearest metal Ga at 2.92 Å", "moved_from_there_Å": 0.43, "s_electrons_gained_in_r²SCAN": 0.15, "in_the_perfect_film_in_r²SCAN": {"C_Q_MHz": -253, "η": 0.19}, "C_Q_MHz": {"r²SCAN": 336, "LAK": 340, "HSE06": 353}, "η": {"r²SCAN": 0.87, "LAK": 0.91, "HSE06": 0.89}}, {"nucleus": "¹¹⁵In of atom 4", "is": "a metal with a share of the trapped electrons", "neighbours": "O at 2.12, 2.17, 2.17 and 2.21 Å; nearest metal In at 2.84 Å", "from_the_defect_Å": 3.59, "in_the_perfect_film": "O at 2.09, 2.09, 2.12, 2.14 and 2.15 Å; nearest metal Ga at 2.95 Å", "moved_from_there_Å": 0.28, "s_electrons_gained_in_r²SCAN": 0.09, "in_the_perfect_film_in_r²SCAN": {"C_Q_MHz": 125, "η": 0.52}, "C_Q_MHz": {"r²SCAN": 224, "LAK": 227, "HSE06": 237}, "η": {"r²SCAN": 0.45, "LAK": 0.52, "HSE06": 0.47}}], "other_atoms_within_4_Å": {"columns": "the atom (and its neighbours), its distance from the defect in Å, C_Q in MHz in the perfect film in r²SCAN, the same here in r²SCAN, LAK and HSE06, and η here in r²SCAN", "rows": ["O 132 (Ga3) 1.84 5.51 4.58 4.34 4.74 0.23", "O 168 (InGa2) 2.61 5.59 5.73 5.34 5.96 0.78", "Ga 36 (5 O, was 4 O) 2.63 -22.8 -19.0 -19.3 -19.9 0.77", "Ga 33 (4 O) 2.63 -16.0 -14.6 -14.6 -15.3 0.77", "O 121 (Ga3) 2.77 4.92 4.74 4.41 4.94 0.68", "In 10 (5 O) 2.85 -302 136 132 145 0.08", "Ga 22 (4 O) 3.07 -3.6 -5.8 -5.8 -5.9 0.40", "Ga 67 (5 O) 3.08 13.7 17.3 17.2 17.9 0.38", "O 131 (InGa2) 3.17 5.44 4.71 4.42 4.85 0.35", "O 173 (Ga3) 3.19 5.42 5.25 4.80 5.48 0.15", "Ga 38 (5 O) 3.37 15.4 15.9 16.0 16.5 0.31", "O 147 (InGa2) 3.41 5.60 4.92 4.59 5.09 0.77", "O 114 (Ga3) 3.42 5.36 5.07 4.78 5.25 0.44", "O 77 (InGa2) 3.42 6.27 6.30 5.85 6.51 0.26", "O 97 (Ga3) 3.69 3.06 3.29 3.11 3.41 0.51", "O 148 (Ga3) 3.74 3.70 3.72 3.50 3.80 0.67", "Ga 35 (4 O) 3.81 -20.0 -19.9 -19.7 -20.7 0.53", "O 156 (Ga3) 3.82 5.55 5.44 5.05 5.66 0.15", "Ga 21 (4 O) 3.99 -13.6 16.3 16.3 16.9 0.66"]}, "run_times": ["r²SCAN ground state, with core levels and field gradients, in VASP, 2 runs (180 to 181 atoms): 590 to 659 s each on 16 vCPUs (Intel Xeon).", "LAK ground state, with core levels and field gradients, in VASP (181 atoms): 868 s on 16 vCPUs (AMD EPYC).", "HSE06 ground state, with core levels and field gradients, in VASP (181 atoms): 3,236 s on 16 vCPUs (Intel Xeon)."]}